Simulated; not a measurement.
{"formula": "Cs2AgGdBr6", "space_group": "Fm-3m", "property": "Mössbauer parameters", "of": {"nucleus": "155Gd"}, "method": {"name": "r²SCAN+rVV10", "program": "dft", "known_error": "In our tests its isomer shifts missed 17 measured ones by 0.02 mm/s on average, of a range of 0.7."}, "notes": ["The parameters are for atoms at rest. Velocities are for the γ ray of 86.5 keV.", "The isomer shift is against a source in SmPd₃, from the density at the nucleus by a straight line that is fitted to the measured shifts of 17 sites. Thirteen of those sites are in closely related silicides, and none is in an oxide.", "The remaining notes are on the crystal's structure and ground state.", "The gap of a halide in r²SCAN+rVV10 is typically 25 to 35% too narrow, by our tests.", "r²SCAN+rVV10 can choose the wrong magnetic order, or give one to a crystal that really has none."], "caution": "The crystal's structure or ground state is in some doubt; see the notes after the results.", "structure": {"cell": {"a": 11.203}, "sites": [["Cs", "8c", 0.25, 0.25, 0.25], ["Ag", "4a", 0, 0, 0], ["Gd", "4b", 0.5, 0.5, 0.5], ["Br", "24e", 0.2505, 0, 0]], "relaxed_in": "r²SCAN+rVV10", "starting_structure": "a guess, made by putting other elements into another crystal's structure, and relaxing or resizing it with learned potentials"}, "values": {"sites": {"Gd": {"isomer_shift_mm_per_s": 0.51, "quadrupole_coupling_mm_per_s": 0}}}, "ground_state": {"method": "r²SCAN+rVV10", "program": "dft", "energy_above_hull_meV_per_atom": 0, "magnetic_order": "ferromagnetic", "kind_of_order_is_decided_in_this_method": false}, "notes_on_the_results": {"notes": ["No hyperfine field is given, since in our tests at Eu and Gd its contact part was 3 to 8 times the whole measured field.", "The remaining notes are on the crystal's structure and ground state.", "The magnetic order is undecided, since the lowest states are too close to rank with confidence. The spins lie 7.9 Å or more apart and hardly couple, so they would be paramagnetic at all but the lowest temperatures."]}, "run_times": {"this_property": ["r²SCAN+rVV10 single point with electric field gradients (10 atoms, 128 k-points, spin-polarised): 42 s on 4 vCPUs (AMD EPYC)."]}}